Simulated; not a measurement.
{"title": "GeH₃CH₃(g) → GeH₂CH₃* + H*, at neighbouring atoms of two dimers in one row (bare Si and bare Si) on Si(001)-2×1", "sort": "dissociative adsorption", "process": "epitaxy on Si from the vapour, or its doping, pretreatment or contamination", "equation": "GeH₃CH₃(g) → GeH₂CH₃* + H*", "surface": "Si(001)-2×1: rows of dimers, eight to a cell. It is clean. The site is neighbouring atoms of two dimers in one row (Si and Si), which are bare. In the equation, * marks a group on the surface.", "molecules": ["methylgermane"], "series": [{"series": "dissociative adsorption, as the reaction changes (crystal: Si; face: (001)-2×1; cover of the other sites: none; at neighbouring atoms of two dimers in one row (bare Si and bare Si))", "what_changes": "the reaction", "here": "GeH₃CH₃(g) → GeH₂CH₃* + H*"}, {"series": "dissociative adsorption, as the site changes (reaction: GeH₃CH₃(g) → GeH₂CH₃* + H*; crystal: Si; face: (001)-2×1; cover of the other sites: none)", "what_changes": "the site", "here": "at neighbouring atoms of two dimers in one row (bare Si and bare Si)"}, {"series": "dissociative adsorption, as the crystal changes (reaction: GeH₃CH₃(g) → GeH₂CH₃* + H*; face: (001)-2×1; cover of the other sites: none; site: neighbouring atoms of two dimers in one row)", "what_changes": "the crystal", "here": "Si, at neighbouring atoms of two dimers in one row (bare Si and bare Si)"}, {"series": "dissociative adsorption, as the cover of the other sites changes (reaction: GeH₃CH₃(g) → GeH₂CH₃* + H*; crystal: Si; face: (001)-2×1; at neighbouring atoms of two dimers in one row (bare Si and bare Si))", "what_changes": "the cover of the other sites", "here": "none"}], "method": {"slab": "The slab has 7 atomic layers, and was built at the bulk's r²SCAN+rVV10 lattice constants. Its lowest two layers are held, as is the underside's ending of H. The top's reconstruction and cover were chosen, and weren't tested against others. For this record DFT relaxed all but the 64 held atoms of the slab's 144 (Si₁₁₂H₃₂), in a periodic cell of 15.37 by 15.37 Å at 90° (2.36 nm²) that is 27.5 Å high.", "dft": "Plane-wave PAW DFT in our DFT code, with a cutoff of 510 eV (around which the plane waves fade out), the single k-point (0.25, 0.25), Gaussian smearing of 0.02 eV and a dipole correction. Each gas is one molecule in a box, at the same cutoff. Structures were converged on r²SCAN+rVV10's own forces, to 0.03 eV/Å unless a doubt says otherwise, by our optimiser, in which a learned potential only chooses the next point. Each energy is then a single point with a search for lower electronic states, magnetic ones included. The values in HSE06-D3(BJ), rev-vdW-DF2 and RPBE are such single points on r²SCAN+rVV10's structures, and not those methods' own minima or saddles. RPBE has no dispersion term, so can put a state that dispersion binds, as it does a large adsorbed molecule, far too high.", "search": "Paths were searched with the potential PET-MAD (PET-MAD-S 1.6, learned from r²SCAN without spin), with D3(BJ) added. From 2 choices of reacting atoms it relaxed 112 poses with the bonds half made, tried to climb from 21 of them to saddles, and drove the bonds from 10 other starts, and found 6 paths, repeats included. 4 of the lowest paths were then tried in DFT. The record gives one that runs downhill from the gas if there is one, and otherwise the lowest, preferring those without side reactions. Each saddle has a negative curvature in DFT, and was followed down on both sides. A lower path, or another reaction altogether, may exist. Any barrier between the gas and the path's start wasn't searched for in DFT.", "zero_point_terms": "They are harmonic, from the vibrations of 15 atoms at and around the reacting bonds, with all the others held. Each is for r²SCAN+rVV10's own states, and needn't suit a method whose value is between others.", "warnings": "The optimiser's points go through the program's interface for dynamics, which can warn of a trajectory's energy whenever the search jumps to an unrelated structure. A real change of electronic state at a given structure shows against its single point, and is then listed as a doubt."}, "known_errors": ["This sort of step missed our check against measurements. Against 3 measured activation energies of hydrides' and HCl's sticking on Si(001) and Ge(001), with zero-point terms added and the lowest of our mechanisms for each, r²SCAN+rVV10 was off by 0.33 eV on average (98% of their mean size), and too low in each. On the same structures the error was 0.26 eV (77%) in HSE06-D3(BJ), 0.21 eV (62%) in rev-vdW-DF2, 0.19 eV (57%) in RPBE. An apparent activation energy of sticking is only a rough measure of the saddle's energy from the gas.", "In 94 random steps of this kind, a second search with two to four times the tries found a path more than 0.1 eV lower, or one with no barrier, in 6, where barriers averaged 1.0 eV. Six slower ones hadn't ended, and neither search can find a mechanism that wasn't among its routes.", "On our structures, mostly of non-metals, VASP's single points repeated 133 of r²SCAN+rVV10's barriers to 0.008 eV on average (1% of their mean size), and 159 reaction energies to 0.012 eV (1%). A finer k-mesh moved such values by under 0.01 eV on average (under 1%), and by 0.17 eV at most.", "Energies are electronic ones, extrapolated to no smearing, with no zero-point, thermal or entropy terms and no spin–orbit coupling. They hold for this slab and coverage, and the slab's size wasn't varied for this case."], "doubts": ["Some of these results are doubtful; see the notes after them."], "reacting_bonds": {"site_and_mechanism": "GeH₂CH₃ goes to a surface Si atom and H to the other", "bonds_to_form": ["Ge145–Si15", "H150–Si11"], "bonds_to_break": ["Ge145–H150"]}, "outcome": "One saddle was found on the path.", "values": [{"quantity": "barrier", "definition": "The energy of the saddle less that of the adsorbed complex. The path itself starts 0.05 eV above the latter, and no barrier between those two was calculated.", "eV": {"r²SCAN+rVV10": 0.46, "HSE06-D3(BJ)": 0.6, "rev-vdW-DF2": 0.45, "RPBE": 0.38}, "agreement": "The slab's 3 methods with dispersion span 0.15 eV, or 33% of r²SCAN+rVV10's value.", "zero_point_term_to_add_eV": {"r²SCAN+rVV10": -0.1}}, {"quantity": "saddle's energy from the gas", "definition": "The energy of the saddle less that of the reactants apart. It's negative where the saddle lies below the gas's level.", "eV": {"r²SCAN+rVV10": -0.23, "HSE06-D3(BJ)": -0.22, "rev-vdW-DF2": -0.19, "RPBE": 0.39}, "agreement": "The slab's 3 methods with dispersion agree on the sign, and span 0.04 eV, or 17% of r²SCAN+rVV10's value. RPBE, without dispersion, has the opposite sign to r²SCAN+rVV10.", "zero_point_term_to_add_eV": {"r²SCAN+rVV10": -0.09}}, {"quantity": "reverse barrier, with further reactions", "definition": "The energy of the saddle less that of the path's end. It isn't that of the equation as written, since other bonds have changed too (in the path's end, Si15–H151 and Si16–Ge145 formed, and Ge145–H151 parted).", "eV": {"r²SCAN+rVV10": 1.82, "HSE06-D3(BJ)": 1.86, "rev-vdW-DF2": 1.63, "RPBE": 1.64}, "agreement": "The slab's 3 methods with dispersion span 0.23 eV, or 13% of r²SCAN+rVV10's value.", "zero_point_term_to_add_eV": {"r²SCAN+rVV10": -0.11}}, {"quantity": "adsorption energy", "definition": "The energy of the adsorbed complex less that of the reactants apart. It's negative where the gas binds, before it reacts. Only places near the reacting sites were searched.", "eV": {"r²SCAN+rVV10": -0.69, "HSE06-D3(BJ)": -0.82, "rev-vdW-DF2": -0.64, "RPBE": 0.01}, "agreement": "The slab's 3 methods with dispersion agree on the sign, and span 0.18 eV, or 26% of r²SCAN+rVV10's value.", "zero_point_term_to_add_eV": {"r²SCAN+rVV10": 0.01}}, {"quantity": "reaction energy, with further reactions", "definition": "The energy of the path's end less that of the reactants apart. It's negative where the step releases energy. The product is the minimum in which this path ends, and may not be the lowest. It isn't that of the equation as written, since other bonds have changed too (in the path's end, Si15–H151 and Si16–Ge145 formed, and Ge145–H151 parted).", "eV": {"r²SCAN+rVV10": -2.05, "HSE06-D3(BJ)": -2.08, "rev-vdW-DF2": -1.82, "RPBE": -1.24}, "agreement": "The slab's 3 methods with dispersion agree on the sign, and span 0.26 eV, or 13% of r²SCAN+rVV10's value. RPBE, without dispersion, has the same sign as r²SCAN+rVV10.", "zero_point_term_to_add_eV": {"r²SCAN+rVV10": 0.02}}, {"quantity": "reaction energy to the lowest product found", "definition": "The same equation's energy, to the lowest product of a separate search over sites and conformers, which a learned potential proposed and DFT relaxed. No path to that product was calculated. This case's series take this value. Its route or site, before it relaxed: GeH₂CH₃ goes to a surface Si atom and H to the other. In it Si11 is bonded to Si27, Si23, Ge145 and Si12; Si15 is bonded to H150, Si27, Si31 and Si16; Ge145 is bonded to H152, H151, C146 and Si11; H150 is bonded to Si15. It has unpaired, opposed spins, unlike the path's end.", "eV": {"r²SCAN+rVV10": -2.32, "HSE06-D3(BJ)": -2.33, "rev-vdW-DF2": -1.91, "RPBE": -1.32}, "agreement": "The slab's 3 methods with dispersion agree on the sign, and span 0.42 eV, or 18% of r²SCAN+rVV10's value. RPBE, without dispersion, has the same sign as r²SCAN+rVV10."}], "rate_constants": {"about": "log₁₀ of rates in s⁻¹ over one saddle at one site, by harmonic transition-state theory. Each takes its method's energies, and r²SCAN+rVV10's quantum vibrations of the atoms that the zero-point terms cover, with those under 50 cm⁻¹ raised to that. The spread is that of the methods with dispersion. It isn't the whole error, since tunnelling, other paths, anharmonic motion and the other atoms' entropy are left out. None is given where a barrier is too low for the theory, or from a molecule that the method binds by under 3kT. They haven't been checked against measurements, and aren't rates of growth or etching.", "tables": [{"of": "From the gas over the saddle. It's for a free site and an ideal gas at 1 Torr, and holds while adsorbed molecules mostly desorb again. None is given where they would mostly fill the site.", "rates": [{"celsius": 400, "log10_per_second": {"r²SCAN+rVV10": 3.8, "HSE06-D3(BJ)": 3.7, "rev-vdW-DF2": 3.5, "RPBE": -0.9}, "spread_in_decades": 0.3}, {"celsius": 600, "log10_per_second": {"r²SCAN+rVV10": 3.4, "HSE06-D3(BJ)": 3.4, "rev-vdW-DF2": 3.2, "RPBE": -0.2}, "spread_in_decades": 0.2}, {"celsius": 800, "log10_per_second": {"r²SCAN+rVV10": 3.3, "HSE06-D3(BJ)": 3.2, "rev-vdW-DF2": 3.1, "RPBE": 0.3}, "spread_in_decades": 0.2}, {"celsius": 1000, "log10_per_second": {"r²SCAN+rVV10": 3.2, "HSE06-D3(BJ)": 3.2, "rev-vdW-DF2": 3.0, "RPBE": 0.7}, "spread_in_decades": 0.2}]}, {"of": "From the adsorbed complex over the saddle. The molecule can desorb instead, so this doesn't rank gases by how readily they react.", "rates": [{"celsius": 400, "log10_per_second": {"r²SCAN+rVV10": 9.5, "HSE06-D3(BJ)": 8.4, "rev-vdW-DF2": 9.5, "RPBE": null}, "spread_in_decades": 1.1}, {"celsius": 600, "log10_per_second": {"r²SCAN+rVV10": 10.1, "HSE06-D3(BJ)": 9.3, "rev-vdW-DF2": 10.2, "RPBE": null}, "spread_in_decades": 0.9}, {"celsius": 800, "log10_per_second": {"r²SCAN+rVV10": 10.5, "HSE06-D3(BJ)": 9.9, "rev-vdW-DF2": 10.6, "RPBE": null}, "spread_in_decades": 0.7}, {"celsius": 1000, "log10_per_second": {"r²SCAN+rVV10": 10.8, "HSE06-D3(BJ)": 10.3, "rev-vdW-DF2": 10.9, "RPBE": null}, "spread_in_decades": 0.6}]}]}, "notes": ["HSE06-D3(BJ)'s values are less sure, since the program warned of the surface before the step, the saddle, the path's end and the adsorbed complex (dispersion reference change)."], "states": {"about": "All of these are r²SCAN+rVV10's, unless a key names another method. An atom's number is its place in the cell, and a bonded neighbour is any atom within about 1.3 times the sum of the covalent radii, which at a saddle can be a mere contact. Energies count from the surface before the step, with any arriving gas far away. An imaginary wavenumber is from DFT's curvature along a direction that the optimiser's model gave, so its size is a lower limit. Stiff vibrations are the harmonic ones above 1300 cm⁻¹, of the atoms around the reacting bonds alone. Bader's charges are left out where their basins were doubtful, and on a slab with covalent bonds between like atoms, where their signs can mislead. Löwdin's are on another scale, and are too positive by the electrons that their orbitals miss, as their mean shows. A slab's gap and edges are those of the whole thin slab at its k-points, surface states and underside included, so they aren't the material's own. Those points omit Γ, so they can overstate even the slab's gap, and serve only to compare states. Where a molecule has no bound empty level, its LUMO is a state of its box. The dipole is the whole cell's, and is positive where its positive end is on top.", "in_order": [{"state": "the surface before the step", "is": "a minimum", "bonded_neighbours_Å": {"Si11": "Si12 2.34, Si23 2.39, Si27 2.39", "Si15": "Si27 2.33, Si31 2.33, Si16 2.34"}, "loewdin_charges_e": {"Si11": -0.12, "Si15": 0.24, "mean of all atoms": 0.04}, "gap_eV": {"r²SCAN+rVV10": 0.58, "HSE06-D3(BJ)": 0.96}, "band_edges_from_the_vacuum_eV": {"r²SCAN+rVV10": {"highest_filled": -5.34, "lowest_empty": -4.76}, "HSE06-D3(BJ)": {"highest_filled": -5.51, "lowest_empty": -4.55}}, "dipole_e_Å": -0.33}, {"state": "the arriving gas", "is": "a molecule of GeCH₆", "lengths_Å": {"Ge145–H150": 1.53}, "stiff_vibrations_per_cm": [1464, 1466, 2139, 2143, 2143, 3051, 3137, 3138], "bonded_neighbours_Å": {"Ge145": "H151 1.53, H152 1.53, H150 1.53, C146 1.94", "H150": "Ge145 1.53"}, "loewdin_charges_e": {"Ge145": 0.56, "H150": -0.06, "mean of all atoms": 0.04}, "homo_lumo_gap_eV": {"r²SCAN+rVV10": 7.77, "HSE06-D3(BJ)": 7.98}}, {"state": "the adsorbed complex", "is": "a minimum off the path, the lowest that was found with the gas whole, which may lie at another site", "energy_eV": -0.69, "lengths_Å": {"Ge145–H150": 1.62, "H150–Si11": 1.75, "Ge145–Si11": 3.16}, "stiff_vibrations_per_cm": [1437, 1443, 1737, 2150, 2172, 3040, 3124, 3145], "bonded_neighbours_Å": {"Si11": "H150 1.75, Si23 2.35, Si27 2.35, Si12 2.41", "Ge145": "H151 1.52, H152 1.52, H150 1.62, C146 1.93", "H150": "Ge145 1.62, Si11 1.75"}, "loewdin_charges_e": {"Si11": 0.23, "Ge145": 0.69, "H150": -0.07, "mean of all atoms": 0.04}, "gap_eV": {"r²SCAN+rVV10": 0.64, "HSE06-D3(BJ)": 1.02}, "dipole_e_Å": 0.14}, {"state": "the path's start", "is": "a minimum", "energy_eV": -0.64, "lengths_Å": {"Ge145–Si15": 3.16, "H150–Si11": 3.54, "Ge145–H150": 1.52}, "other_bonds_since_the_reactants": "Si15–H151 formed"}, {"state": "the saddle", "is": "a saddle", "energy_eV": -0.23, "lengths_Å": {"Ge145–Si15": 2.59, "H150–Si11": 1.76, "Ge145–H150": 1.8}, "angles_deg": {"H150–Ge145–Si15": 92, "Ge145–H150–Si11": 146}, "imaginary_wavenumber_per_cm": 459, "stiff_vibrations_per_cm": [1440, 1445, 1480, 2050, 3031, 3114, 3143], "bonded_neighbours_Å": {"Si11": "H150 1.76, Si12 2.34, Si27 2.36, Si23 2.38", "Si15": "H151 1.63, Si27 2.39, Si31 2.40, Si16 2.43, Ge145 2.59", "Ge145": "H152 1.54, H150 1.80, H151 1.80, C146 1.96, Si15 2.59", "H150": "Si11 1.76, Ge145 1.80"}, "loewdin_charges_e": {"Si11": -0.04, "Si15": 0.16, "Ge145": 0.49, "H150": -0.02, "mean of all atoms": 0.04}, "gap_eV": {"r²SCAN+rVV10": 0.57, "HSE06-D3(BJ)": 0.92}, "dipole_e_Å": 0.01, "other_bonds_since_the_reactants": "Si15–H151 formed"}, {"state": "the path's end", "is": "a minimum", "energy_eV": -2.05, "lengths_Å": {"Ge145–Si15": 2.74, "H150–Si11": 1.5, "Ge145–H150": 4.54}, "stiff_vibrations_per_cm": [1437, 1440, 1705, 2090, 2129, 3035, 3127, 3151], "bonded_neighbours_Å": {"Si11": "H150 1.50, Si27 2.37, Si23 2.37, Si12 2.43", "Si15": "H151 1.59, Si27 2.35, Si31 2.35, Si16 2.41, Ge145 2.74", "Ge145": "H152 1.53, H151 1.96, C146 1.94, Si16 2.34, Si15 2.74", "H150": "Si11 1.50"}, "loewdin_charges_e": {"Si11": 0.15, "Si15": 0.19, "Ge145": 0.59, "H150": -0.06, "mean of all atoms": 0.04}, "gap_eV": {"r²SCAN+rVV10": 0.42, "HSE06-D3(BJ)": 0.77}, "dipole_e_Å": 0.27, "other_bonds_since_the_reactants": "Si15–H151 and Si16–Ge145 formed, and Ge145–H151 parted"}]}, "structures": {"about": "Positions in Å of the reacting groups and the atoms that hold them, with the vacuum along +z. The slab is periodic in its plane, so two bonded atoms may be printed a cell apart. The minima and saddles are r²SCAN+rVV10's.", "the path's start": "Si11 8.32 7.69 15.23; Si12 10.54 7.70 14.52; Si15 8.59 11.53 14.72; Si16 10.92 11.54 15.31; Si23 7.79 5.87 13.80; Si27 7.81 9.52 13.78; Si31 7.81 13.54 13.78; Ge145 7.66 10.95 17.68; C146 5.99 9.98 17.70; H147 6.03 9.18 16.96; H148 5.86 9.55 18.69; H149 5.16 10.66 17.48; H150 8.91 10.10 17.77; H151 7.73 11.65 16.21; H152 7.72 12.18 18.57", "the saddle": "Si11 8.37 7.71 15.08; Si12 10.64 7.73 14.50; Si15 8.56 11.51 14.92; Si16 10.95 11.56 15.33; Si23 7.76 5.81 13.79; Si27 7.79 9.57 13.75; Si31 7.82 13.49 13.80; Ge145 7.98 10.38 17.18; C146 6.07 10.27 17.59; H147 5.53 9.84 16.75; H148 5.96 9.61 18.45; H149 5.64 11.24 17.83; H150 8.31 8.73 16.52; H151 7.84 11.95 16.31; H152 8.74 11.08 18.32", "the path's end": "Si11 8.57 7.66 15.04; Si12 10.98 7.67 15.32; Si15 8.42 11.54 14.74; Si16 10.83 11.49 14.78; Si23 7.81 5.82 13.77; Si27 7.81 9.50 13.76; Si31 7.81 13.60 13.77; Ge145 10.02 11.61 16.96; C146 9.73 10.16 18.21; H147 9.61 9.22 17.68; H148 10.62 10.09 18.84; H149 8.86 10.37 18.84; H150 7.84 7.67 16.35; H151 8.17 11.57 16.31; H152 9.77 12.99 17.58"}, "notes_on_the_results": {"doubts": ["At the path's end one of a fragment's own H atoms bridges to its site. The equation's product has no such bridge, and the way on to it wasn't calculated.", "The program warned of the lowest product in HSE06-D3(BJ) (dispersion reference change).", "By the path's end, Si15–H151 and Si16–Ge145 formed, and Ge145–H151 parted too. The equation doesn't show that, and the energies include it."]}, "run_times": ["relaxations with the learned potential PET-MAD and D3(BJ) (144 atoms): 34 s on 8 vCPUs (AMD EPYC).", "r²SCAN+rVV10 relaxation in our DFT code, with the learned potential PET-MAD choosing the steps, 14 runs (144 to 152 atoms): 44 to 769 s each on 16 vCPUs (AMD EPYC, Intel Xeon).", "r²SCAN+rVV10 single point in our DFT code, with a search for lower electronic states, 17 runs (144 to 152 atoms): 110 to 1,141 s each on 16 vCPUs (AMD EPYC, AMD EPYC 9755, Intel Xeon).", "search for the step's paths with the learned potential PET-MAD and D3(BJ) (152 atoms): 3,498 s on 16 vCPUs (Intel Xeon).", "r²SCAN+rVV10 relaxation of a molecule in our DFT code, with the learned potential PET-MAD choosing the steps (8 atoms): 17 s on 8 vCPUs (AMD EPYC).", "r²SCAN+rVV10 single point of a molecule in our DFT code, with a search for lower electronic states (8 atoms): 17 s on 8 vCPUs (AMD EPYC).", "r²SCAN+rVV10 search for saddles and their ends in our DFT code, with the learned potential PET-MAD choosing the steps (152 atoms): 1,564 s on 16 vCPUs (AMD EPYC).", "rev-vdW-DF2 single point of a molecule in our DFT code, with a search for lower electronic states (8 atoms): 20 s on 8 vCPUs (AMD EPYC).", "RPBE single point of a molecule in our DFT code, with a search for lower electronic states (8 atoms): 12 s on 8 vCPUs (AMD EPYC).", "HSE06-D3(BJ) single point of a molecule in our DFT code, with a search for lower electronic states (8 atoms): 24 s on 8 vCPUs (AMD EPYC).", "rev-vdW-DF2 single point in our DFT code, with a search for lower electronic states, 2 runs (144 to 152 atoms): 59 to 242 s each on 16 vCPUs (AMD EPYC, Intel Xeon).", "RPBE single point in our DFT code, with a search for lower electronic states, 2 runs (144 to 152 atoms): 51 to 131 s each on 16 vCPUs (AMD EPYC).", "HSE06-D3(BJ) single point in our DFT code, with a search for lower electronic states (144 atoms): 22 s on one H200.", "rev-vdW-DF2 single points on 3 structures in our DFT code, with a search for lower electronic states (152 atoms): 274 s on 16 vCPUs (AMD EPYC).", "RPBE single points on 3 structures in our DFT code, with a search for lower electronic states (152 atoms): 566 s on 16 vCPUs (Intel Xeon).", "HSE06-D3(BJ) single points on 3 structures in our DFT code, with a search for lower electronic states (152 atoms): 64 s on one H100.", "r²SCAN+rVV10 force constants by finite differences in our DFT code, 4 runs (144 to 152 atoms): 400 to 3,451 s each on 16 vCPUs (AMD EPYC, AMD EPYC 9755).", "r²SCAN+rVV10 force constants by finite differences in our DFT code (8 atoms): 147 s on 8 vCPUs (AMD EPYC).", "search for the lowest product with the learned potential PET-MAD and D3(BJ) (152 atoms): 461 s on 16 vCPUs (AMD EPYC).", "HSE06-D3(BJ) single point in our DFT code, with a search for lower electronic states (152 atoms): 878 s on 16 vCPUs (Intel Xeon)."]}